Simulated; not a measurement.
{"formula": "HfTa2Co9", "space_group": "R-3m", "property": "relaxed structure and formation energy", "method": {"name": "r²SCAN", "program": "dft", "known_error": "On magnetic metals in our tests, it missed measured formation enthalpies by 0.08 eV per atom and volumes by 2% on average. Its competing phases and elements may have used any of our builds. Put on one zero, their energies agreed within 0.13 meV per atom in nine of ten, but about one magnetic run in fifty ended in another state."}, "notes": ["A learned potential took the relaxation's first steps, and DFT finished it. No distortion of lower symmetry was looked for, except any that an order of spins or orbitals brings, so the crystal may be unstable against one.", "The values with spin–orbit coupling rest on a further run, with no atom moved and the spins started along c. All the others leave it out.", "The hull is built from a list of measured and predicted phases of these elements, in the same method. Most of those were relaxed by a learned potential and then loosely by DFT, which in a few left the potential's cell as it was.", "In our tests the cohesive energies of 22 transition metals missed by 0.4 eV per atom on average, and a compound carries its elements' errors in proportion.", "The states at the Fermi level are averaged over about 0.1 eV.", "A label such as Co1 counts that element's sites, in the structure's order.", "The formation energy is relative to hcp Hf, bcc Ta and ferromagnetic fcc Co (lower in r²SCAN than its usual form).", "Our list of phases has no other structure of this formula, so none was compared.", "r²SCAN puts the magnetic metals Cr, Fe and Co too low in energy beside many of their compounds, so one that has been made can seem unstable, most of all where that element is among its competing phases. In our tests, the formation energies of CoSb, Co₂P, Zr₂Co, HfCo₂, FeGe, FeSi and Cr₃Si lay about 0.1 to 0.2 eV per atom above measured ones, but those of Pt's alloys with Cr or Fe (CrPt₃, FePt, FePt₃ and Fe₃Pt) lay about as far below.", "r²SCAN can give a metal moments that are too large, or that the real one lacks, and can choose the wrong order."], "structure": {"cell": {"a": 4.742, "c": 23.462}, "sites": [["Hf", "3a", 0, 0, 0], ["Ta", "6c", 0, 0, 0.1428], ["Co", "3b", 0, 0, 0.5], ["Co", "6c", 0, 0, 0.333], ["Co", "18h", 0.1659, 0.8341, 0.249]], "relaxed_in": "r²SCAN", "before_relaxation": {"source": "a calculated one from the Alexandria database", "space_group": "R-3m", "cell": {"a": 4.733, "c": 23.31}, "sites": [["Hf", "3a", 0, 0, 0], ["Ta", "6c", 0, 0, 0.1392], ["Co", "3b", 0, 0, 0.5], ["Co", "6c", 0, 0, 0.3347], ["Co", "18h", 0.1643, 0.8357, 0.2484]]}}, "values": {"formation_energy_eV_per_atom": -0.091, "energy_above_hull_meV_per_atom": 63, "cohesive_energy_eV_per_atom": 5.49, "band_gap_eV": 0.0, "states_at_fermi_level_per_eV_per_atom": 1.15, "unenhanced_sommerfeld_coefficient_mJ_per_K2_per_mol_of_atoms": 2.72, "density_g_per_cm3": 11.67, "volume_Å3_per_atom": 12.69, "magnetic_order": "ferromagnetic", "kind_of_order_is_decided_in_this_method": true, "net_moment_μB_per_formula_unit": 13.26, "formation_energy_with_spin_orbit_eV_per_atom": -0.094, "band_gap_with_spin_orbit_eV": 0.0, "states_at_fermi_level_with_spin_orbit_per_eV_per_atom": 1.18, "dimensions_of_bonding": 3, "is_polar": false, "nearest_neighbours_Å": {"Co–Co": 2.36, "Hf–Co": 2.74, "Ta–Co": 2.74}, "neighbours": {"Hf": "18 Co (6 at 2.74 and 12 at 3.09 Å) and 2 Ta at 3.35 Å", "Ta": "12 Co (6 at 2.74, 3 at 2.79 and 3 at 2.84 Å), 3 Ta at 2.96 Å and 1 Hf at 3.35 Å", "Co1": "6 Co at 2.37 Å and 6 Ta at 2.79 Å [icosahedron]", "Co2": "9 Co (3 at 2.40, 3 at 2.41 and 3 at 2.74 Å) and 3 Hf at 2.74 Å", "Co3": "7 Co at 2.36 to 2.41 Å, 3 Ta (2 at 2.74 and 1 at 2.84 Å) and 2 Hf at 3.09 Å [icosahedron]"}, "lowest_mixture_of_other_formulas": [{"formula": "Hf6Co23", "space_group": "Fm-3m", "share_of_atoms": 0.403, "formation_energy_eV_per_atom": -0.211, "structure_is_from": "the Materials Project"}, {"formula": "TaCo", "space_group": "Pm-3m", "share_of_atoms": 0.333, "formation_energy_eV_per_atom": -0.207, "structure_is_from": "the Materials Project"}, {"formula": "Co", "share_of_atoms": 0.264}], "energy_above_that_mixture_meV_per_atom": 63}, "run_times": {"relaxation_and_ground_state": ["The learned potential PET-OMat, first guess at the structure, which DFT may not use (12 atoms): 8 s on 4 vCPUs (Intel Xeon).", "r²SCAN single point, 9 runs (12 atoms): from 13 s (64 k-points, spin-polarised) to 96 s (256 k-points, spin-polarised, light settings) on 4 vCPUs (Intel Xeon), summing to 5.4 min.", "r²SCAN single point, 11 runs (spin-polarised): from 20 s to 95 s (both of those: 24 atoms, 128 k-points, light settings) on 16 vCPUs, summing to 7.7 min.", "r²SCAN relaxation, 6 runs (spin-polarised): from 22 s (12 atoms, 256 k-points, 6 steps) to 95 s (24 atoms, 128 k-points, 9 steps) on 16 vCPUs (Intel Xeon), summing to 4.2 min.", "r²SCAN single point (12 atoms, 256 k-points, spin-polarised, light settings): 78 s on 4 vCPUs (Intel Xeon).", "r²SCAN single point with band energies (12 atoms, 784 k-points, bands at 154 k-points, spin-polarised): 54 s on 16 vCPUs (Intel Xeon).", "r²SCAN single point with density of states (12 atoms, 108 k-points, 864-point k-mesh for the density of states, spin-polarised): 13 s on 16 vCPUs (Intel Xeon).", "r²SCAN+SOC single point with density of states (12 atoms, 108 k-points, 864-point k-mesh for the density of states): 62 s on 16 vCPUs (Intel Xeon).", "Together these used 4.2 vCPU-hours."]}}